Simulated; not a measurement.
{"film": "amorphous In–Sn–Zn oxide (In:Sn:Zn = 3:1:2)", "defect": "one added H", "series": "Added H atoms in amorphous In–Sn–Zn oxide (In:Sn:Zn = 3:1:2), from site to site", "method": "Plane-wave PAW DFT in our DFT code, at the one k-point (¼, ¼, ¼) and at the film's own fixed lattice. r²SCAN found the structures, with the middle of a smooth cutoff at 330 eV in the searches and then at 540 eV. HSE06, DD-PBE0 and HISS are single points at those structures, at 510 eV. DD-PBE0 has 1/ε∞ = 0.251 of exact exchange, by the film's calculated ε∞, and HISS is a double range-separated hybrid. An even number of electrons was relaxed without spin, and then tested for a lower magnetic state in r²SCAN, but in the hybrids only at saddles with a narrow gap. \"HSE06, relaxed\" is no single point, but has each structure converged again in HSE06. At each charge DFT relaxed starting structures about the site, and for a full shell that stayed there a learned potential proposed more. The lowest form at the site was taken, which needn't be the lowest in the cell. Where hops were searched, it then settled, step by step, into any lower minimum that it reaches with its electrons kept, either over less than 0.2 eV or, if that minimum is no hop away, by a way no higher than its lowest hop. Values are for the settled form unless they say otherwise. H was searched throughout one sphere, of radius 3.5 Å about an O, so its forms lie at different places. At +1 it's a hydroxyl. At −1 it was searched as H⁻ on metal, and separately as a hydroxyl beside two electrons that metals trap within 4.2 Å of the H, and a level takes the lower of those in each method unless it says otherwise. That second search mostly began by drawing two metals together as the O between them made way, or by making room for a lone pair on any Sn, Sb or Ge. It had no learned potential, hops or settling, so how fast its form arises is unknown, and charge 0 wasn't started from it. A formation energy has the Fermi level at the conduction edge, counts O from ½O₂ and H from ½H₂ at rest, and has Kumagai and Oba's correction for a charge's images. A level (q/q′) is the Fermi level at which those charges tie. Levels are counted from the same method's conduction edge in the perfect cell, with its atoms at rest, so a negative one is in the gap and a positive one in the band. That edge is at Γ, from a 2×2×2 mesh. Electrons that spread over more than a quarter of the atoms are the band's, and give no value. Atoms' shares and charges, lengths and harmonic wavenumbers are r²SCAN's. A free energy adds the ideal gas and three modes for each atom that comes or goes, and no other change in the film's vibrations or edges. To see whether the glass itself had relaxed, each full shell's form was undone, with any missing O put back in the best of up to 25 holes. A form one hop away wasn't, and may include such a gain. It's the end of one of the lowest few hops, and others may end lower. A metal counts as bonded to O and to H within 2.65 and 2.45 Å for In, 2.6 and 2.35 Å for Sn and 2.5 and 2.25 Å for Zn. A bond to O is broken or made if it passes that by 0.15 Å on both sides. Coordinates are in Å from the O, the vacant site, the H or the middle of two H.", "film's_making": "The film is modelled by 6 cubic and periodic cells of 145 atoms, with no surface and no hydrogen of their own. They're fully oxidised (In at +3, Sn at +4, Zn at +2), so no cation dopes them, and they have no carriers. A learned potential cooled each from a melt, at 30 K/ps from 1,900 to 700 K, at no pressure. Its cations began mixed at random, and cells so small can't show whether they would separate. r²SCAN relaxed the cells to zero pressure, though a cube keeps a shear stress, mostly of 1 to 2 GPa, and aged them: it put a vacancy (neutral, and +2) or a proton at each O, or a hydride beside each metal atom, relaxed, undid that and relaxed again, and kept forms that were over 0.04 eV lower with no O–O or metal–metal bond. A wider search can still find lower ones. A sputtered or ALD film isn't made so, and its structure may differ.", "known_errors": "A random sample of defects was repeated, across some tens of amorphous oxides of In or Sn with various other cations. At the same structures, 34 r²SCAN levels differed in VASP by 0.03 eV, and 70 formation energies by 0.05 (root mean squares; 2 and 4% of the gap). From each method's conduction edge, 136 levels lay on average 0.53 eV higher in r²SCAN than in the RPA with G₀W₀'s edge, and 0.38 higher in HSE06 (20 and 14% of G₀W₀'s gap). DD-PBE0's and HISS's differed from the RPA's by 2 and 4% of it (root mean squares), though their gaps are 19 and 23% wider. None of those was a one-electron level, or that of a hydroxyl's own search. At 16 sites in ten oxides with other cations than In, Ga and Zn, about 50% more starts were added to r²SCAN's search for a hydroxyl at −1. Fourteen kept their energy within 0.05 eV. One came out 0.09 eV higher, and one 0.74 lower, which lowers its level by about a third of r²SCAN's gap. The following tests are of the same methods in amorphous In–Ga–Zn oxides. At 34 sites r²SCAN's search was repeated with twice the effort and another seed. Of their 60 forms, 49 kept their energy within 0.05 eV. Seven came out lower, by up to 0.4 eV (about 30% of r²SCAN's gap), and four higher, by up to 0.75. Forms in five compositions were relaxed again in cells eight times as large, in r²SCAN at the lower cutoff and with no new search. Some bare vacancies then gave their electrons to the band, and fell by 0.4 to 1.5 eV (30% of r²SCAN's gap or more), so the small cell can hold forms that a film wouldn't. They were all three neutral ones whose filled level lay within 0.3 eV of the conduction edge, three of 13 from there to 0.7, and seven of nine at +1 within 0.6, but none of 13 deeper forms. With electrons kept at the defect, 39 levels moved by 0.05 eV (root mean square; 4% of that gap), and 81 formation energies by 0.06, but 20 others, in which more than five atoms move over 0.5 Å, by 0.18 (15%). Those tests were made before the hydroxyl was searched at −1. With about twice the starts its energy stayed within 0.05 eV at 17 of 24 sites, fell at six, by up to 0.3 eV (about 25% of r²SCAN's gap), and rose at one, by 0.4. A site then also starts from the whole cell's other minima, which lowered about one in eight, by a median of 0.3 eV and up to 1.2. Others may be missed by as much. In cells eight times as large, 20 forms with two electrons trapped beside one H were relaxed again too. Five of the nine whose filled level lay over r²SCAN's conduction edge or within 0.3 eV of it gave them to the band, but none of 11 deeper ones. With their electrons kept, their levels moved by 0.05 eV (root mean square; 3% of r²SCAN's gap). With the hydroxyl, 13 r²SCAN levels differed in VASP by 0.02 eV (2% of the gap), and 11 lay on average 0.57 eV over the RPA's, HSE06's 0.36 over, DD-PBE0's 0.04 under and HISS's 0.06 over (19, 12, 1 and 2% of G₀W₀'s gap). The correction for images puts its whole charge at the H, which by a model of two point charges lowers its level by about 0.02 eV.", "lab_check": "Nothing that this method gives for defects in this film has been checked against measurements. Against six measured amorphous oxides with Sn or Mg, HSE06's gaps were on average 31% too narrow, and HISS's and DD-PBE0's 12 and 15% off (root mean squares). What follows is of the same method in oxides of In, Ga and Zn alone. We found no measured thermodynamic level or formation energy of this defect in an amorphous film, so those and their trends with composition are unchecked. r²SCAN and HSE06 make H a shallow donor in crystalline ZnO, In₂O₃ and β-Ga₂O₃, as H or muonium is observed to be, while DD-PBE0 and HISS put its (+1/−1) level 0.3 eV under β-Ga₂O₃'s conduction edge. In dense amorphous InGaZnO₄ each method makes the lowest H⁺ stabler than the lowest H⁻ up to the conduction edge, in all eight cells, and in HSE06 no neutral atom was stable at any of 58 sites, as measured carriers and muons imply. A hydroxyl beside two trapped electrons, which was searched after that check, is stabler than the cell's lowest H⁺ at the edge in one of them in DD-PBE0 and HISS, and in none in r²SCAN or HSE06. With no bar set, H⁻'s filled level there (at the 50 or so sites where it stood out from the valence band) was on average 27% shallower in HSE06 than a measured state that grows with H but may be OH's, and 3 to 6% deeper in HISS and DD-PBE0. Five of hydrogen's harmonic wavenumbers in crystalline ZnO and In₂O₃ were 5.3% from measured ones in r²SCAN (root mean square, with the stretches' anharmonicity taken out), which just misses our bar of 5%. HSE06's gap of amorphous InGaZnO₄ is 21% under measured ones, and DD-PBE0's and HISS's are 8 to 9% over.", "cell": {"atoms": "In30 Sn10 Zn20 O85", "side_Å": 12.31, "film's_density_g/cm³": 6.55}, "site": "cell 6, site 115, an O that was chosen at random, apart from its cell's others", "cell's_gap_eV": {"r²SCAN": 0.92, "HSE06": 1.98, "DD-PBE0": 2.68, "HISS": 2.88, "HSE06, relaxed": 2.06}, "calculated_static_permittivity_in_the_correction": 14.7, "charges": [{"charge": "+1", "starting_structures": "54, of which 9 went to another place or bonding", "hydrogen_is": "a hydroxyl", "hydrogen": [{"nearest_O_Å": 1.01, "next_O_Å": 1.67, "between_those_O_Å": 2.68, "nearest_O's_metals": "Zn at 2.08 Å (5 O), Zn at 2.09 Å (4 O), In at 2.17 Å (6 O)", "Bader_charge_e": 0.62}], "from_the_chosen_site_Å": 3.31, "film's_change": {"furthest_move": "Zn by 1.26 Å", "move_over_0.5_Å": "2 Zn and 1 O", "bonds_broken": "2 Zn–O", "bonds_made": "2 Zn–O"}, "atoms_within_3.5_Å_xyz": "H 0.00 0.00 0.00; O 0.55 -0.67 0.52; O -1.04 1.13 -0.67; Zn 1.92 0.78 1.16; Zn 1.40 -1.98 -0.86; In -0.86 -1.95 1.56; O 2.62 0.75 -0.69; O -0.13 -1.42 -2.44; In -2.86 0.22 -0.14; In -1.02 0.46 -2.74; O -2.31 -1.89 -0.06; O 0.64 1.38 2.59; O -0.10 -3.20 -0.25; Zn -0.84 3.11 -0.82; O -2.73 -0.24 1.92; In -1.40 0.88 3.01", "H's_wavenumbers_cm⁻¹": [2859, 1192, 1046], "formation_energy_eV": {"r²SCAN": -1.25, "HSE06": -1.11, "DD-PBE0": -0.8, "HISS": -0.73, "HSE06, relaxed": -1.06}, "of_which_the_images'_correction_in_r²SCAN_eV": 0.1, "a_lower_form_one_hop_away": {"hop": "the proton moves to another O", "barrier_in_r²SCAN_eV": 0.91, "formation_energy_eV": {"r²SCAN": -1.3, "HSE06": -1.16, "DD-PBE0": -0.86, "HISS": -0.85, "HSE06, relaxed": -1.12}}, "to_add_for_a_free_energy_eV": {"for its H, against 0.05 bar of H₂": {"100 °C": 0.43}}}, {"charge": "0", "searched_without": "any start from the hydroxyl beside trapped electrons, which with one electron may be a form too, and the lowest", "starting_structures": "2, of which 2 gave electrons to the conduction band", "no_form": "r²SCAN found none here, and the hybrids weren't tried."}, {"charge": "−1", "searched_as": "H⁻ on metal", "starting_structures": "45, of which 7 went to another place or bonding and 10 gave electrons to the conduction band", "hydrogen_is": "H on metal", "hydrogen": [{"nearest_O_Å": 2.462, "its_metals": "Zn at 1.79 Å (4 O), In at 1.80 Å (5 O)", "Bader_charge_e": -0.42}], "from_the_chosen_site_Å": 3.14, "film's_change": {"furthest_move": "O by 0.37 Å"}, "atoms_within_3.5_Å_xyz": "H 0.00 0.00 0.00; Zn -1.29 0.20 -1.22; In 1.38 1.07 -0.43; O -1.00 -1.79 1.37; O -2.51 0.56 0.43; In 0.96 -2.16 1.13; O 2.48 -0.68 0.65; O -0.10 1.36 -2.29; O -1.57 -1.67 -1.73; O -0.59 2.90 -0.13; O 1.59 2.03 1.59; O 2.07 -0.17 -2.31; O 1.38 -2.70 -0.83; O -1.04 1.15 2.98", "H's_wavenumbers_cm⁻¹": [1542, 1106, 584], "highest_filled_Kohn–Sham_level_with_over_8%_on_H,_where_near_or_over_the_valence_edge_eV": {"r²SCAN": -0.71, "HSE06": -1.61, "DD-PBE0": -2.3, "HISS": -2.42, "HSE06, relaxed": -1.68}, "formation_energy_eV": {"r²SCAN": 1.15, "HSE06": 1.04, "DD-PBE0": 0.73, "HISS": 0.65, "HSE06, relaxed": 1.0}, "of_which_the_images'_correction_in_r²SCAN_eV": 0.1, "to_add_for_a_free_energy_eV": {"for its H, against 0.05 bar of H₂": {"100 °C": 0.32}}}, {"charge": "−1", "searched_as": "a hydroxyl beside two trapped electrons", "starting_structures": "104, of which 76 gave electrons to the conduction band, 7 went to another place or bonding and 2 trapped their charge elsewhere in the film. The structure given was relaxed from a minimum of another search in this cell", "hydrogen_is": "a hydroxyl", "hydrogen": [{"nearest_O_Å": 0.976, "next_O_Å": 1.84, "between_those_O_Å": 2.7, "nearest_O's_metals": "In at 2.18 Å (6 O), In at 2.20 Å (5 O)", "Bader_charge_e": 0.6}], "trapped_electrons": {"of_the_highest_filled_level": "Sn with 5 O has 17% (and gains 0.69 e), Zn with 3 O has 16% (and gains 0.39 e)", "closest_of_those_metals": "Sn–Zn at 2.66 Å, against 3.31 in the perfect film"}, "from_the_chosen_site_Å": 3.42, "film's_change": {"furthest_move": "O by 3.33 Å", "move_over_0.5_Å": "4 O, 2 Zn and 1 Sn", "bonds_broken": "6 Zn–O", "bonds_made": "2 In–O and 3 Zn–O"}, "atoms_within_3.5_Å_xyz": "H 0.00 0.00 0.00; O 0.79 -0.30 -0.49; O -0.72 0.36 1.66; O -0.39 2.25 -0.95; In 0.87 -1.03 2.08; In 0.95 1.06 -2.18; Zn -1.96 1.91 0.24; In 0.66 -2.34 -1.29; O -1.97 -2.00 0.23; O 0.77 -2.78 0.76; Sn -2.38 -0.86 1.90; Zn 0.93 3.06 0.37; O -3.24 0.46 0.71; Zn -0.28 1.83 2.83; O 1.35 -1.08 -2.99", "H's_wavenumbers_cm⁻¹": [3500, 1021, 716], "trapped_electrons'_Kohn–Sham_level_eV": {"r²SCAN": -0.41, "HSE06": -1.03, "DD-PBE0": -1.7, "HISS": -1.62, "HSE06, relaxed": -1.21}, "formation_energy_eV": {"r²SCAN": 1.09, "HSE06": 0.98, "DD-PBE0": 0.66, "HISS": 0.72, "HSE06, relaxed": 0.92}, "of_which_the_images'_correction_in_r²SCAN_eV": 0.05, "relaxed_at_+1,_in_r²SCAN_at_the_lower_cutoff": {"over_the_form_given_at_+1_eV": 1.31, "film's_furthest_atom_from_its_first_place_Å": 2.08}}], "level_(+1/−1)_from_the_conduction_edge_eV": {"r²SCAN": 1.17, "HSE06": 1.04, "DD-PBE0": 0.73, "HISS": 0.69, "HSE06, relaxed": 0.99}, "that_level_with_each_form_at_−1_eV": {"searched as H⁻ on metal": {"r²SCAN": 1.2, "HSE06": 1.07, "DD-PBE0": 0.76, "HISS": 0.69, "HSE06, relaxed": 1.03}, "searched as a hydroxyl beside two trapped electrons": {"r²SCAN": 1.17, "HSE06": 1.04, "DD-PBE0": 0.73, "HISS": 0.73, "HSE06, relaxed": 0.99}}, "that_level_with_the_lower_forms_one_hop_away_eV": {"r²SCAN": 1.19, "HSE06": 1.07, "DD-PBE0": 0.76, "HISS": 0.75, "HSE06, relaxed": 1.02}, "stable_charge_at_the_conduction_edge,_before_any_hop": {"r²SCAN": "+1", "HSE06": "+1", "DD-PBE0": "+1", "HISS": "+1", "HSE06, relaxed": "+1"}, "those_methods_agree_on_it": true, "notes": ["At charge +1, the film doesn't go back once the defect is undone, but in r²SCAN stays 0.12 eV over where it began.", "In the second form at −1, the film doesn't go back once the defect is undone, but in r²SCAN stays 2.17 eV over where it began."], "note_on_the_runs": "A run of rough relaxations has up to four, with the time of all and the steps of the longest.", "run_times": ["rough r²SCAN relaxations of a search, in our DFT code, 61 runs (145 to 146 atoms): 54 to 2,663 s each on 4 vCPUs (AMD EPYC, Intel Xeon).", "relaxations with a learned potential, and not DFT, 2 runs (146 atoms): 6 to 7 s each on one shared H100.", "r²SCAN relaxation and single point, in our DFT code, 6 runs (145 to 146 atoms): 118 to 323 s each on 8 vCPUs (AMD EPYC, Intel Xeon).", "single points in HSE06, DD-PBE0, HISS, with the search for lower states, in our DFT code, 4 runs (145 to 146 atoms): 36 to 51 s each on one H100.", "HSE06 relaxation and single point, in our DFT code, 4 runs (145 to 146 atoms): 24 to 29 s each on one H100.", "r²SCAN force constants by finite differences, in our DFT code, 3 runs (146 atoms): 220 to 383 s each on 8 vCPUs (AMD EPYC, Intel Xeon).", "the molecule H₂ in each method, in our DFT code (2 atoms): 128 s on 8 vCPUs (AMD EPYC).", "single points in r²SCAN, HSE06, DD-PBE0, HISS, with the search for lower states, in our DFT code (145 atoms): 105 s on one H100.", "single points in HSE06, with the search for lower states, in our DFT code (145 atoms): 34 s on one H100."]}